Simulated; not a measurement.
{"material": "amorphous Al₃₁Ta₂₆Hf₂₃La₂₀ oxide", "nominal_atomic_percent": {"Al": 10.78, "Hf": 8.0, "La": 6.96, "O": 65.22, "Ta": 9.04}, "how_its_cells_were_made": "The learned potential PET-MAD-S 1.6 cooled 6 melts of about 100 atoms (starting temperature 4200 to 4500 K) at 92 to 99 K/ps, with its pressure corrected to DFT's, to 45% of their starting temperature, and then to 300 K in a few ps. VASP, in r²SCAN+rVV10 without spin, then relaxed each glass's atoms and volume at 0 K. Springs kept the hot anions from pairing. So fast a quench leaves more disorder than a real glass has, and the composition may really crystallise or unmix.", "cell": "Number 2 of 5. One cell's values scatter about the glass's.", "atoms_in_the_cell": {"Al": 12, "Hf": 8, "La": 7, "O": 67, "Ta": 9}, "structure": {"method": "A learned potential's quench, last relaxed in r²SCAN+rVV10 by our DFT code.", "cubic_cell_side_angstrom": 11.022, "positions_angstrom": {"Al": [[3.51, 7.15, 1.58], [4.1, 2.65, 5.89], [1.45, 9.16, 1.86], [0.52, 6.25, 1.96], [1.66, 7.76, 8.26], [0.96, 2.24, 2.03], [7.15, 10.23, 9.67], [4.26, 7.16, 6.95], [9.32, 3.67, 6.81], [0.9, 1.81, 6.31], [5.59, 4.79, 4.94], [4.35, 4.55, 8.6]], "Hf": [[6.49, 2.34, 7.72], [10.05, 4.94, 10.12], [1.55, 4.22, 7.72], [10.01, 6.85, 7.51], [7.0, 4.64, 1.38], [8.92, 8.81, 2.53], [3.34, 9.76, 10.31], [8.74, 1.82, 0.15]], "La": [[3.55, 10.8, 3.31], [10.39, 9.03, 10.29], [6.9, 6.56, 8.57], [5.83, 7.94, 4.27], [9.21, 2.55, 3.57], [1.39, 7.36, 4.88], [9.02, 10.09, 6.82]], "O": [[1.59, 9.38, 3.61], [3.49, 3.76, 7.28], [1.68, 7.5, 1.42], [1.54, 10.9, 10.07], [8.63, 4.9, 2.66], [1.57, 1.72, 7.95], [9.13, 4.99, 7.96], [8.36, 2.25, 7.18], [6.17, 3.97, 3.34], [7.07, 5.86, 4.93], [0.98, 6.08, 8.19], [4.65, 10.05, 5.27], [6.81, 9.03, 2.23], [8.56, 3.89, 10.93], [6.71, 8.52, 9.92], [6.02, 4.1, 8.59], [6.21, 6.43, 2.14], [5.35, 0.8, 2.02], [1.23, 0.73, 2.97], [5.3, 3.47, 0.74], [3.49, 5.43, 1.12], [10.66, 9.16, 5.16], [3.8, 7.93, 3.13], [0.09, 8.55, 7.89], [8.26, 7.89, 4.17], [7.4, 2.39, 1.71], [6.92, 6.04, 10.87], [1.6, 5.63, 3.22], [5.85, 3.38, 6.01], [3.57, 10.09, 8.26], [1.54, 2.5, 0.32], [10.15, 1.21, 9.82], [7.7, 0.1, 0.16], [9.24, 10.72, 3.41], [0.08, 5.24, 0.67], [2.14, 8.27, 9.82], [6.7, 10.83, 7.9], [5.33, 10.67, 10.31], [9.0, 4.21, 5.17], [4.56, 8.09, 0.43], [2.76, 10.06, 1.19], [0.3, 3.62, 9.29], [10.26, 7.05, 2.92], [3.9, 1.75, 10.72], [8.4, 7.88, 7.17], [9.68, 6.85, 9.59], [6.84, 1.97, 9.8], [4.53, 1.62, 4.38], [7.32, 1.35, 4.4], [2.29, 2.31, 5.4], [0.44, 3.2, 3.51], [10.83, 0.74, 5.49], [10.78, 9.56, 1.74], [11.02, 3.27, 6.68], [4.7, 6.26, 5.55], [2.66, 7.82, 6.83], [8.84, 9.99, 9.03], [1.68, 5.03, 5.76], [2.67, 3.09, 2.32], [5.53, 8.41, 7.09], [3.92, 4.07, 4.55], [8.58, 8.08, 0.74], [4.47, 6.27, 8.42], [10.28, 6.4, 5.56], [10.23, 1.95, 1.49], [4.78, 1.31, 7.02], [3.02, 4.18, 9.73]], "Ta": [[0.93, 1.61, 9.74], [8.85, 5.99, 4.26], [5.65, 1.34, 0.15], [11.02, 10.57, 3.96], [2.08, 4.04, 4.19], [6.03, 2.06, 3.37], [3.36, 3.66, 0.56], [6.53, 7.81, 0.73], [4.97, 10.33, 7.11]]}}, "density": {"method": "The volume that VASP's r²SCAN+rVV10 gave after the learned potential's quench.", "known_error": "It was 4% from the measured density (root mean square) in 45 oxide glasses and dense films.", "g_per_cm3": 6.73}, "thermal_conductivity": {"method": "Calculated by the harmonic theory of Allen and Feldman, in r²SCAN+rVV10 without spin, by our plane-wave PAW DFT code. That relaxed the cell's atoms again at its volume, to 0.003 eV/Å, and found its force constants by perturbation theory, at 500 eV and Γ. They were interpolated to 4×4×4 wavevectors, with the long-ranged forces of the Born charges. A mode's diffusivity sums its couplings to the others by the heat flux, and we gave that sum's delta function a Gaussian's standard deviation of 1.2 meV, which is four spacings of the lower half of the modes. The modes have Bose–Einstein statistics, and the structure is frozen at every temperature. Anharmonicity, the long free paths of sound waves, any electrons' heat and a film's interfaces are left out.", "known_error": "It usually reads low, and it failed its check on films. For about 55 bulk oxide glasses at room temperature, it gave a median 0.8 of the measured value, and 0.65 to 1.1 for eight in ten. About a quarter of those were measured as diffusivities, which we multiplied by our own heat capacities. For 19 oxide and nitride films the median was 0.8 too, but that range was 0.5 to 1.6, and it predicted the changes between one laboratory's films no better than assuming none. In–Zn and In–Ga–Zn oxides read 0.45 to 0.75, and no oxide of Hf or Zr could be checked. Other temperatures are nearly unchecked, and the cold values can be much lower still, as Si₃N₄'s was at 100 K.", "at_300_k_w_per_m_k": 0.747, "along_x_y_and_z_at_300_k_w_per_m_k": [0.79, 0.746, 0.705], "by_temperature_w_per_m_k": {"100 K": 0.363, "150 K": 0.504, "200 K": 0.611, "250 K": 0.689, "300 K": 0.747, "400 K": 0.821, "500 K": 0.863, "600 K": 0.888}}, "dielectric_response": {"method": "Perturbation theory in r²SCAN+rVV10 by our DFT code, on a shifted 2×2×2 mesh, with the ions' part from the harmonic modes at Γ. One soft mode can dominate that part in a cell.", "known_error": "These weren't themselves checked against measurements. In 356 oxide cells both constants were a median 2% above those of a method in VASP, whose static constant erred by about 25% against measured oxides. That one was 1.6 to 1.8 times too high for five of nine films with much La or Zr, and only 0.4 to 0.6 of the four highest measured constants, those of Nb₂O₅, SrTa₂O₆, LaLuO₃ and a bismuth borate.", "electronic_dielectric_constant": 3.84, "static_dielectric_constant": 17.1, "mean_born_charges_e": {"Al": 2.98, "Hf": 4.79, "La": 4.21, "O": -2.26, "Ta": 5.34}}, "notes_on_the_results": {"remarks": ["One melt gave no relaxation. The relaxation stalled."]}, "run_times": ["r²SCAN+rVV10 relaxation, perturbation theory with a field and Allen–Feldman sums in our DFT code (103 atoms): 632 s on 16 vCPUs (AMD EPYC)."]}